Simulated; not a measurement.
{"formula": "YPSe2S2", "space_group": "P-1", "property": "relaxed structure and formation energy", "method": {"name": "r²SCAN+rVV10", "program": "dft", "known_error": "On layered crystals in our tests, it missed measured formation enthalpies by 0.08 eV per atom and volumes by 1.9% on average. Its competing phases and elements may have used any of our builds. Put on one zero, their energies agreed within 0.13 meV per atom in nine of ten, but about one magnetic run in fifty ended in another state."}, "notes": ["A learned potential took the relaxation's first steps, and DFT finished it. No distortion of lower symmetry was looked for, except any that an order of spins or orbitals brings, so the crystal may be unstable against one.", "The hull is built from a list of measured and predicted phases of these elements, in the same method. Most of those were relaxed by a learned potential and then loosely by DFT, which in a few left the potential's cell as it was.", "In our tests the cohesive energies of 22 transition metals missed by 0.4 eV per atom on average, and a compound carries its elements' errors in proportion.", "A label such as Se1 counts that element's sites, in the structure's order.", "The formation energy is relative to hcp Y (ferromagnetic in r²SCAN+rVV10, unlike the real metal; the moments lower that metal by about 40 meV per Y atom), black P (measured enthalpies usually start from red P or else from white P, which lies higher), trigonal Se and orthorhombic S₈.", "The gap in r²SCAN+rVV10 is typically 20 to 30% too narrow, by our tests."], "structure": {"cell": {"a": 6.588, "b": 6.807, "c": 7.045, "alpha": 83.43, "beta": 87.92, "gamma": 81.14}, "sites": [["Y", "2i", 0.2125, 0.1965, 0.0688], ["P", "2i", 0.311, 0.7741, 0.7986], ["Se", "2i", 0.0827, 0.047, 0.7298], ["Se", "2i", 0.1228, 0.5377, 0.7613], ["S", "2i", 0.3917, 0.7741, 0.0797], ["S", "2i", 0.4368, 0.2481, 0.3703]], "relaxed_in": "r²SCAN+rVV10", "before_relaxation": {"source": "a calculated one from the Open Quantum Materials Database", "space_group": "P-1", "cell": {"a": 6.589, "b": 6.835, "c": 7.581, "alpha": 88.17, "beta": 87.98, "gamma": 82.07}, "sites": [["Y", "2i", 0.2105, 0.2034, 0.0597], ["P", "2i", 0.3129, 0.7587, 0.808], ["Se", "2i", 0.0821, 0.021, 0.7415], ["Se", "2i", 0.124, 0.5137, 0.7746], ["S", "2i", 0.3855, 0.7834, 0.0702], ["S", "2i", 0.4302, 0.2667, 0.3465]]}}, "values": {"formation_energy_eV_per_atom": -1.092, "energy_above_hull_meV_per_atom": 22, "cohesive_energy_eV_per_atom": 4.33, "band_gap_eV": 1.84, "gap_is_direct": false, "least_direct_gap_eV": 1.92, "density_g_per_cm3": 3.66, "volume_Å3_per_atom": 25.84, "magnetic_order": "none", "dimensions_of_bonding": 2, "is_polar": false, "nearest_neighbours_Å": {"P–S": 2.01, "P–Se": 2.22, "Y–S": 2.72}, "neighbours": {"Y": "3 S (1 at 2.72, 1 at 2.80 and 1 at 2.93 Å) and 4 Se at 2.91 to 2.99 Å", "P": "2 S at 2.01 and 2.07 Å and 2 Se at 2.22 Å", "Se1": "1 P at 2.22 Å and 2 Y at 2.91 and 2.97 Å", "Se2": "1 P at 2.22 Å and 2 Y at 2.94 and 2.99 Å", "S1": "1 P at 2.07 Å and 2 Y at 2.80 and 2.93 Å", "S2": "1 P at 2.01 Å and 1 Y at 2.72 Å"}, "shortest_distances_of_other_pairs_Å": {"Y–P": 3.35}, "lowest_mixture_of_other_formulas": [{"formula": "YPS4", "space_group": "I4_1/acd", "share_of_atoms": 0.5, "formation_energy_eV_per_atom": -1.235, "structure_is_from": "the Materials Project"}, {"formula": "YPSe4", "space_group": "P2_1/c", "share_of_atoms": 0.5, "formation_energy_eV_per_atom": -0.992, "structure_is_by_analogy": true}], "energy_above_that_mixture_meV_per_atom": 22}, "notes_on_the_results": {"notes": ["Through its 4 Se and 3 S, Y shares edges with 3 Y and 3 P, and a corner with 1 P. Through its 2 Se and 2 S, P shares edges with 3 Y, and a corner with 1 Y.", "The strongest bonds, judged by their lengths, form layers, and the shortest contact between those is Se–Se at 3.61 Å.", "Another structure of this formula, one from OQMD in space group P-1 too but with its atoms arranged differently, lies 17 meV per atom below the crystal. That structure has a formation energy of −1.109 eV per atom and 24.8 Å³ per atom, and is listed with 12 atoms in its primitive cell. On its own mesh of k-points, that structure's gap is 1.7 eV in r²SCAN+rVV10.", "No moments survive from a start with parallel spins.", "The band gap is indirect, from the zone-boundary point k = (0.5, 0, 0) to a point near k = (0.05, 0, 0.25). The least direct gap lies at a point near k = (0.05, 0, 0.25). Here k is in the reciprocal axes of the conventional cell."]}, "run_times": {"relaxation_and_ground_state": ["The learned potential PET-MAD, first guess at the structure, which DFT may not use (12 atoms): 15 s on 4 vCPUs (AMD EPYC).", "r²SCAN+rVV10 single point (12 atoms, 36 k-points, spin-polarised): 10 s on 16 vCPUs (AMD EPYC).", "r²SCAN+rVV10 relaxation, 2 runs (12 atoms): 10 s (140 k-points, 2 steps) and 13 s (36 k-points, 9 steps) on 16 vCPUs (AMD EPYC).", "r²SCAN+rVV10 single point with band energies, 2 runs (12 atoms, 36 k-points): 4 s (bands at 31 k-points) and 11 s (bands at 126 k-points) on 16 vCPUs (AMD EPYC).", "Together these used 14 vCPU-minutes."]}}